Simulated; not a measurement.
{"material": "amorphous As₁₆Ge₁₁Te₇₃", "nominal_atomic_percent": {"As": 16.0, "Ge": 11.0, "Te": 73.0}, "how_its_cells_were_made": "A learned potential (a NEP) cooled 6 melts of about 100 atoms (starting temperature 1200 K) at 0.7 K/ps, under 0.3 GPa, and another, PET-MAD, annealed them. VASP, in r²SCAN+rVV10 without spin, then relaxed each glass's atoms and volume at 0 K. The melts were cooled under a load, which was chosen to bring six trial glasses near their measured densities. So fast a quench leaves more disorder than a real glass has, and the composition may really crystallise or unmix.", "cell": "Number 6 of 6. One cell's values scatter about the glass's.", "atoms_in_the_cell": {"As": 16, "Ge": 11, "Te": 73}, "structure": {"method": "A learned potential's quench, last relaxed in r²SCAN+rVV10 by our DFT code.", "cubic_cell_side_angstrom": 15.104, "positions_angstrom": {"As": [[6.17, 12.28, 5.37], [7.57, 1.47, 8.04], [12.24, 10.88, 14.82], [7.58, 7.74, 7.44], [2.93, 14.65, 10.45], [0.03, 12.11, 6.29], [11.84, 1.93, 0.11], [12.79, 6.92, 1.69], [8.69, 5.81, 13.07], [7.82, 1.45, 10.53], [11.58, 5.04, 4.57], [13.78, 13.92, 5.23], [14.19, 14.35, 1.05], [12.76, 0.89, 2.19], [3.06, 8.66, 9.12], [15.09, 11.0, 9.9]], "Ge": [[6.88, 3.01, 0.5], [1.94, 6.78, 10.26], [6.79, 9.9, 13.03], [1.96, 5.76, 6.49], [8.99, 6.72, 9.18], [6.54, 6.38, 14.21], [14.27, 6.19, 13.22], [8.34, 6.9, 5.14], [6.06, 13.5, 11.68], [12.08, 13.21, 0.53], [0.44, 2.93, 0.18]], "Te": [[14.62, 12.7, 3.05], [0.31, 13.31, 8.59], [4.07, 7.15, 7.21], [4.78, 12.01, 9.86], [2.62, 11.48, 1.9], [2.61, 1.48, 0.09], [7.71, 10.22, 10.63], [12.16, 7.33, 14.3], [0.5, 8.13, 12.01], [11.02, 4.92, 2.04], [8.53, 12.1, 0.84], [12.52, 10.73, 9.27], [7.86, 3.45, 2.9], [8.58, 14.85, 1.67], [6.21, 1.74, 4.33], [11.07, 7.66, 5.14], [8.77, 3.29, 13.84], [0.7, 9.02, 1.32], [5.55, 6.09, 3.56], [4.91, 8.07, 13.04], [12.74, 7.09, 10.05], [7.66, 5.05, 10.71], [6.61, 3.94, 7.74], [9.99, 8.51, 10.84], [5.18, 0.38, 7.83], [1.8, 13.55, 12.66], [4.91, 4.42, 14.72], [0.63, 5.17, 8.66], [13.53, 2.54, 6.76], [7.06, 13.03, 7.71], [4.76, 0.66, 11.97], [6.16, 0.51, 0.39], [8.82, 9.24, 14.59], [13.91, 1.91, 13.55], [11.26, 1.26, 6.04], [5.93, 12.2, 14.03], [10.73, 14.89, 14.12], [2.93, 13.52, 5.67], [11.37, 11.46, 12.45], [11.29, 14.2, 7.82], [0.97, 5.45, 14.98], [13.11, 4.65, 11.45], [10.7, 12.72, 2.73], [4.39, 8.58, 4.07], [1.86, 0.79, 2.78], [3.75, 5.3, 11.46], [4.06, 2.99, 8.6], [14.85, 11.11, 14.42], [8.46, 14.03, 10.81], [2.92, 11.07, 11.82], [3.09, 3.57, 5.53], [3.93, 10.97, 6.14], [1.8, 3.48, 12.1], [14.01, 12.88, 12.18], [12.87, 10.65, 6.52], [10.25, 2.49, 10.31], [3.39, 4.4, 2.86], [15.06, 9.02, 4.04], [14.58, 2.77, 2.62], [9.27, 4.42, 5.82], [9.09, 9.89, 7.29], [4.92, 9.94, 1.65], [0.82, 9.32, 7.92], [7.39, 7.57, 1.3], [11.21, 8.85, 2.59], [12.03, 0.38, 10.13], [1.47, 1.7, 9.94], [11.18, 5.71, 8.08], [3.97, 13.85, 3.01], [0.43, 0.74, 5.77], [8.09, 10.53, 4.81], [8.1, 14.84, 4.51], [0.01, 6.42, 4.77]]}}, "density": {"method": "The volume that VASP's r²SCAN+rVV10 gave after the learned potential's quench.", "known_error": "It was about 4% under the measured density in 32 chalcogenide glasses and films.", "g_per_cm3": 5.45}, "thermal_conductivity": {"method": "Calculated by the harmonic theory of Allen and Feldman, in r²SCAN+rVV10 without spin, by our plane-wave PAW DFT code. That relaxed the cell's atoms again at its volume, to 0.003 eV/Å, and found its force constants by perturbation theory, at 300 eV and Γ. They were interpolated to 4×4×4 wavevectors, with the long-ranged forces of the Born charges. A mode's diffusivity sums its couplings to the others by the heat flux, and we gave that sum's delta function a Gaussian's standard deviation of 0.28 meV, which is four spacings of the lower half of the modes. The modes have Bose–Einstein statistics, and the structure is frozen at every temperature. Anharmonicity, the long free paths of sound waves, any electrons' heat and a film's interfaces are left out.", "known_error": "It usually reads low, and it failed its check on changes. For about 35 chalcogenide glasses and films at room temperature, it gave a median of about 0.75 of the measured value, and 0.6 to 1.15 for eight in ten. Most bulk selenides read about 0.7, as did Ge₂Sb₂Te₅, the best-measured film, while one laboratory's films and two Te-rich glasses mostly read high. It followed the changes among bulk Ge–Ga–Se glasses, but among like tellurides it did worse than assuming none. Other temperatures are unchecked, and many such glasses soften or crystallise below 600 K.", "at_300_k_w_per_m_k": 0.125, "along_x_y_and_z_at_300_k_w_per_m_k": [0.106, 0.135, 0.134], "by_temperature_w_per_m_k": {"100 K": 0.118, "150 K": 0.122, "200 K": 0.124, "250 K": 0.125, "300 K": 0.125, "400 K": 0.126, "500 K": 0.126, "600 K": 0.126}}, "dielectric_response": {"method": "Perturbation theory in r²SCAN+rVV10 by our DFT code, on one shifted k-point, with the ions' part from the harmonic modes at Γ. One soft mode can dominate that part in a cell.", "known_error": "These weren't checked against measurements, and defect levels in a quenched cell's gap can inflate them. In 99 chalcogenide cells the electronic constant was a median 6% above that of a method in VASP, and the static one 9%. In this cell, the program warned that the k-points may be too few for this response.", "electronic_dielectric_constant": 17.9, "static_dielectric_constant": 29.6, "mean_born_charges_e": {"As": 0.98, "Ge": 2.04, "Te": -0.52}}, "run_times": ["r²SCAN+rVV10 relaxation, perturbation theory with a field and Allen–Feldman sums in our DFT code (100 atoms): 3,308 s on 16 vCPUs (AMD EPYC)."]}